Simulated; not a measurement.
{"series": "The ions of VCl₄₋ₙ(NHMe)ₙ, in the gas", "what_changes": "the number of Cl ligands that NHMe replaces, n", "about": "These values are gathered from the members' own records, and the series may have further members that aren't given here. A pair of members is compared in the methods that have both. The methods disagree on it if two put it in opposite orders, each by more than any stated margin, and it's otherwise too close to tell if one is within that margin. Signs are counted likewise. A percentage is null where the mean size is within the margin. Agreement between methods doesn't show that they're right.", "quantities": [{"quantity": "the vertical ionisation energy, in eV", "methods_and_checks": ["Single points in PySCF, in a triple-zeta basis with diffuse functions (quadruple zeta for CCSD(T)), on ωB97X-D3(BJ) structures, with a shared spin–orbit shift and, unless the value is vertical, zero-point energy. A member may never have been made. The check that follows covers only the members that are marked as within it. On 24 measured vertical ionisation energies of transition metals' compounds (d⁰ and d¹⁰ halides and oxides, metallocenes and two carbonyls), ωB97M-V is off by a mean of 0.22 eV (2.3%), which passes the limit of 5% that was set beforehand, as do its trends."], "members": [{"member": "VCl4", "note": "ωB97M-V is 0.75 eV from CCSD(T) for this value, so the main value is unsure. CCSD(T) is unsure, since its triples move it by 1.27 eV for this value.", "ωB97M-V": 9.72, "PBE0-D3(BJ)": 9.44, "r²SCAN-D4": 8.86, "B2GP-PLYP-D3(BJ)": 8.36, "CCSD(T)": 8.97}, {"member": "VCl3(NHMe)", "note": "ωB97M-V is 0.67 eV from CCSD(T) for this value, so the main value is unsure. CCSD(T) is unsure, since its triples move it by 1.10 eV for this value. Its own record has more doubts.", "ωB97M-V": 9.04, "PBE0-D3(BJ)": 8.79, "r²SCAN-D4": 8.24, "B2GP-PLYP-D3(BJ)": 7.1, "CCSD(T)": 8.37}, {"member": "V(NHMe)4", "ωB97M-V": 7.15, "PBE0-D3(BJ)": 6.95, "r²SCAN-D4": 6.52, "B2GP-PLYP-D3(BJ)": 6.21}], "agreement": {"margin": 0.05, "all methods": {"on_each_member's_sign": {"agree": 3, "disagree": 0}, "on_each_pair's_order": {"agree": 3, "disagree": 0}}, "PBE0-D3(BJ) against ωB97M-V": {"on_each_member's_sign": {"agree": 3, "disagree": 0}, "on_each_pair's_order": {"agree": 3, "disagree": 0}, "mean_difference": -0.243, "mean_absolute_difference_as_percent_of_the_mean_size": 2.8, "mean_absolute_difference_in_changes_between_members_as_percent_of_their_mean_size": 3.1}, "r²SCAN-D4 against ωB97M-V": {"on_each_member's_sign": {"agree": 3, "disagree": 0}, "on_each_pair's_order": {"agree": 3, "disagree": 0}, "mean_difference": -0.763, "mean_absolute_difference_as_percent_of_the_mean_size": 8.8, "mean_absolute_difference_in_changes_between_members_as_percent_of_their_mean_size": 8.9}, "B2GP-PLYP-D3(BJ) against ωB97M-V": {"on_each_member's_sign": {"agree": 3, "disagree": 0}, "on_each_pair's_order": {"agree": 3, "disagree": 0}, "mean_difference": -1.41, "mean_absolute_difference_as_percent_of_the_mean_size": 16.4, "mean_absolute_difference_in_changes_between_members_as_percent_of_their_mean_size": 38.9}, "CCSD(T) against ωB97M-V": {"on_each_member's_sign": {"agree": 2, "disagree": 0}, "on_each_pair's_order": {"agree": 1, "disagree": 0}, "mean_difference": -0.71, "mean_absolute_difference_as_percent_of_the_mean_size": 7.6, "mean_absolute_difference_in_changes_between_members_as_percent_of_their_mean_size": 11.8}}}, {"quantity": "the adiabatic ionisation energy, in eV", "methods_and_checks": ["Single points in PySCF, in a triple-zeta basis with diffuse functions (quadruple zeta for CCSD(T)), on ωB97X-D3(BJ) structures, with a shared spin–orbit shift and, unless the value is vertical, zero-point energy. A member may never have been made. Each ion has the lowest form that any start reached. Other isomers weren't searched for, and may lie lower. The check that follows covers only the members that are marked as within it. On 23 measured adiabatic ionisation energies of transition metals' compounds (small oxides, carbonyls, Cp compounds and three monofluorides), ωB97M-V is off by a mean of 0.22 eV (2.9%), which passes the limit of 5% that was set beforehand, as do its trends."], "members": [{"member": "VCl4", "note": "ωB97M-V is 0.60 eV from CCSD(T) for this value, so the main value is unsure. CCSD(T) is unsure, since its triples move it by 1.00 eV for this value.", "ωB97M-V": 9.51, "PBE0-D3(BJ)": 9.27, "r²SCAN-D4": 8.8, "B2GP-PLYP-D3(BJ)": 8.42, "CCSD(T)": 8.9}, {"member": "VCl3(NHMe)", "note": "In ωB97M-V the form found of VCl3(NHMe)⁺ lies 0.19 eV above VCl3 and NHMe⁺ (rearranged), so it's at best metastable, and a loose complex of those would be lower. ωB97M-V is 0.53 eV from CCSD(T) for this value, so the main value is unsure. CCSD(T) is unsure, since its triples move it by 0.90 eV for this value. Its own record has more doubts.", "ωB97M-V": 8.79, "PBE0-D3(BJ)": 8.58, "r²SCAN-D4": 8.13, "B2GP-PLYP-D3(BJ)": 7.09, "CCSD(T)": 8.27}, {"member": "V(NHMe)4", "ωB97M-V": 6.42, "PBE0-D3(BJ)": 6.22, "r²SCAN-D4": 5.83, "B2GP-PLYP-D3(BJ)": 5.53}], "agreement": {"margin": 0.05, "all methods": {"on_each_member's_sign": {"agree": 3, "disagree": 0}, "on_each_pair's_order": {"agree": 3, "disagree": 0}}, "PBE0-D3(BJ) against ωB97M-V": {"on_each_member's_sign": {"agree": 3, "disagree": 0}, "on_each_pair's_order": {"agree": 3, "disagree": 0}, "mean_difference": -0.217, "mean_absolute_difference_as_percent_of_the_mean_size": 2.6, "mean_absolute_difference_in_changes_between_members_as_percent_of_their_mean_size": 1.3}, "r²SCAN-D4 against ωB97M-V": {"on_each_member's_sign": {"agree": 3, "disagree": 0}, "on_each_pair's_order": {"agree": 3, "disagree": 0}, "mean_difference": -0.653, "mean_absolute_difference_as_percent_of_the_mean_size": 7.9, "mean_absolute_difference_in_changes_between_members_as_percent_of_their_mean_size": 3.9}, "B2GP-PLYP-D3(BJ) against ωB97M-V": {"on_each_member's_sign": {"agree": 3, "disagree": 0}, "on_each_pair's_order": {"agree": 3, "disagree": 0}, "mean_difference": -1.23, "mean_absolute_difference_as_percent_of_the_mean_size": 14.9, "mean_absolute_difference_in_changes_between_members_as_percent_of_their_mean_size": 26.2}, "CCSD(T) against ωB97M-V": {"on_each_member's_sign": {"agree": 2, "disagree": 0}, "on_each_pair's_order": {"agree": 1, "disagree": 0}, "mean_difference": -0.565, "mean_absolute_difference_as_percent_of_the_mean_size": 6.2, "mean_absolute_difference_in_changes_between_members_as_percent_of_their_mean_size": 12.5}}}, {"quantity": "the adiabatic electron affinity, in eV", "methods_and_checks": ["Single points in PySCF, in a triple-zeta basis with diffuse functions (quadruple zeta for CCSD(T)), on ωB97X-D3(BJ) structures, with a shared spin–orbit shift and, unless the value is vertical, zero-point energy. A member may never have been made. Each ion has the lowest form that any start reached. Other isomers weren't searched for, and may lie lower. The check that follows covers only the members that are marked as within it. On 36 measured adiabatic electron affinities of transition metals' compounds (mostly oxides and carbonyls, with only two halides), ωB97M-V is off by a mean of 0.20 eV (9.8%), which passes the limit of 12% that was set beforehand, as do its trends."], "members": [{"member": "VCl4", "note": "ωB97M-V is 0.41 eV from CCSD(T) for this value, so the main value is unsure. CCSD(T) is unsure, since its triples move it by 0.87 eV for this value.", "ωB97M-V": 4.28, "PBE0-D3(BJ)": 3.98, "r²SCAN-D4": 3.58, "B2GP-PLYP-D3(BJ)": 3.73, "CCSD(T)": 3.87}, {"member": "VCl3(NHMe)", "note": "ωB97M-V is 0.42 eV from CCSD(T) for this value, so the main value is unsure. CCSD(T) is unsure, since its triples move it by 0.75 eV for this value. Its own record has more doubts.", "ωB97M-V": 3.19, "PBE0-D3(BJ)": 2.9, "r²SCAN-D4": 2.54, "B2GP-PLYP-D3(BJ)": 3.35, "CCSD(T)": 2.77}, {"member": "V(NHMe)4", "ωB97M-V": 0.61, "PBE0-D3(BJ)": 0.35, "r²SCAN-D4": 0.09, "B2GP-PLYP-D3(BJ)": 0.14}], "agreement": {"margin": 0.05, "all methods": {"on_each_member's_sign": {"agree": 3, "disagree": 0}, "on_each_pair's_order": {"agree": 3, "disagree": 0}}, "PBE0-D3(BJ) against ωB97M-V": {"on_each_member's_sign": {"agree": 3, "disagree": 0}, "on_each_pair's_order": {"agree": 3, "disagree": 0}, "mean_difference": -0.283, "mean_absolute_difference_as_percent_of_the_mean_size": 10.5, "mean_absolute_difference_in_changes_between_members_as_percent_of_their_mean_size": 1.1}, "r²SCAN-D4 against ωB97M-V": {"on_each_member's_sign": {"agree": 3, "disagree": 0}, "on_each_pair's_order": {"agree": 3, "disagree": 0}, "mean_difference": -0.623, "mean_absolute_difference_as_percent_of_the_mean_size": 23.1, "mean_absolute_difference_in_changes_between_members_as_percent_of_their_mean_size": 4.9}, "B2GP-PLYP-D3(BJ) against ωB97M-V": {"on_each_member's_sign": {"agree": 3, "disagree": 0}, "on_each_pair's_order": {"agree": 3, "disagree": 0}, "mean_difference": -0.287, "mean_absolute_difference_as_percent_of_the_mean_size": 14.6, "mean_absolute_difference_in_changes_between_members_as_percent_of_their_mean_size": 19.3}, "CCSD(T) against ωB97M-V": {"on_each_member's_sign": {"agree": 2, "disagree": 0}, "on_each_pair's_order": {"agree": 1, "disagree": 0}, "mean_difference": -0.415, "mean_absolute_difference_as_percent_of_the_mean_size": 11.1, "mean_absolute_difference_in_changes_between_members_as_percent_of_their_mean_size": 0.9}}}, {"quantity": "the peak of the total cross section for ionisation by electrons, in Å²", "methods_and_checks": ["The binary-encounter-Bethe (BEB) model, on PySCF's Hartree–Fock orbitals with its threshold moved to DFT's ionisation energy, or on G₀W₀'s levels from ωB97X-D3(BJ). Both have core potentials beyond Ne. On 1 measured peak cross section of a transition metal's compound, BEB on Hartree–Fock's levels is off by 0.30 Å² (2.0%), but that is too few to judge."], "members": [{"member": "VCl4", "BEB on Hartree–Fock's levels": 14.3, "BEB on G₀W₀'s levels": 16.6}, {"member": "VCl3(NHMe)", "note": "Hartree–Fock's electronic state is only partly like DFT's, so the sum on its levels is rougher than usual. In the reference determinant of B2GP-PLYP-D3(BJ), VCl3(NHMe) is a mixture of spins (⟨S²⟩ is 1.30, against 0.75 for a pure doublet), which makes B2GP-PLYP-D3(BJ) less sure.", "BEB on Hartree–Fock's levels": 16.8, "BEB on G₀W₀'s levels": 19.2}, {"member": "V(NHMe)4", "BEB on Hartree–Fock's levels": 24.4, "BEB on G₀W₀'s levels": 28.8}], "agreement": {"BEB on G₀W₀'s levels against BEB on Hartree–Fock's levels": {"on_each_member's_sign": {"agree": 3, "disagree": 0}, "on_each_pair's_order": {"agree": 3, "disagree": 0}, "mean_difference": 3.03, "mean_absolute_difference_as_percent_of_the_mean_size": 16.4, "mean_absolute_difference_in_changes_between_members_as_percent_of_their_mean_size": 20.8}}}, {"quantity": "the mean static electronic polarisability, in Å³", "methods_and_checks": ["ωB97M-V without its VV10 term, in PySCF, with all electrons in x2c-TZVPPall and diffuse functions. The polarisability is the electronic part alone, from the dipole in small static fields. The check that follows covers only the members that are marked as within it. On 16 measured polarisabilities (of hydrides, halides, three metallocenes and OsO4), ωB97M-V is off by a mean of 0.31 Å³ (3.6%), which passes the limit of 6% that was set beforehand, as do its trends."], "members": [{"member": "VCl4", "ωB97M-V": 14.3}, {"member": "VCl3(NHMe)", "note": "In the reference determinant of B2GP-PLYP-D3(BJ), VCl3(NHMe) is a mixture of spins (⟨S²⟩ is 1.30, against 0.75 for a pure doublet), which makes B2GP-PLYP-D3(BJ) less sure.", "ωB97M-V": 15.5}, {"member": "V(NHMe)4", "ωB97M-V": 19.7}]}]}